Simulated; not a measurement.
{"formula": "Cu6AmO8Cl", "space_group": "Fm-3m", "property": "relaxed structure and formation energy", "method": {"name": "r²SCAN+U (U = 3 eV on Cu)", "program": "dft", "known_error": "On oxides, oxysalts and halides of mono- and divalent Cu in our tests, each left out of the fit of its elements' energies, it missed measured formation enthalpies by 0.02 eV per atom on average."}, "notes": ["DFT took every step of the relaxation. No distortion of lower symmetry was looked for, except any that an order of spins or orbitals brings, so the crystal may be unstable against one.", "The values with spin–orbit coupling rest on a further run, with no atom moved and the spins started along c. All the others leave it out. With Pa to Cm we haven't tested the coupling's effect on the formation energy against measurement, and it can differ much between functionals and between programs.", "The hull is built from a list of measured and predicted phases of these elements, in the same method. Most of those were relaxed by a learned potential and then loosely by DFT, which in a few left the potential's cell as it was.", "The energies of the metals with a U, and of O₂, F₂ and Cl₂, each have a shift that is fitted to measured formation enthalpies.", "The density takes Am's mass number as 243.", "Our list of phases has no other structure of this formula, so none was compared.", "Nearly all the compounds of Am from which the hull is built are copies of like elements' compounds, so a missing competing phase is likelier than usual.", "A partly filled 5f shell has several states in r²SCAN, and a calculation can end in one that is up to 0.1 eV per atom above the lowest, with another gap and another ranking of the magnetic orders. In our tests against measurement, r²SCAN bound trivalent americium too weakly, by about 0.8 eV for each Am atom, and tetravalent by 0.4. So it can make americium divalent where it really isn't.", "The moments on americium are the spins alone, without the orbital moment. In trivalent americium, the usual kind, the orbital moment cancels the spin, so americium may really have no moment.", "Americium has no stable isotope, so this crystal is radioactive.", "r²SCAN+U can choose the wrong magnetic order, or give one to a crystal that really has none."], "caution": "Some of these results are doubtful; see the notes after them.", "structure": {"cell": {"a": 9.268}, "sites": [["Cu", "24d", 0, 0.25, 0.25], ["Am", "4a", 0, 0, 0], ["Cl", "4b", 0.5, 0.5, 0.5], ["O", "32f", 0.1433, 0.1433, 0.1433]], "relaxed_in": "r²SCAN+U (U = 3 eV on Cu)", "before_relaxation": {"source": "a guess, made by putting other elements into another crystal's structure, with its cell estimated from like compounds, by learned potentials and a fit to DFT's volumes", "space_group": "Fm-3m", "cell": {"a": 9.244}, "sites": [["Cu", "24d", 0, 0.25, 0.25], ["Am", "4a", 0, 0, 0], ["Cl", "4b", 0.5, 0.5, 0.5], ["O", "32f", 0.1462, 0.1462, 0.1462]]}}, "values": {"formation_energy_eV_per_atom": -1.241, "energy_above_hull_meV_per_atom": 0, "band_gap_eV": 0.0, "states_at_fermi_level_per_eV_per_atom": null, "unenhanced_sommerfeld_coefficient_mJ_per_K2_per_mol_of_atoms": null, "density_g_per_cm3": 6.57, "volume_Å3_per_atom": 12.44, "magnetic_order": "ferrimagnetic", "kind_of_order_is_decided_in_this_method": false, "net_moment_μB_per_formula_unit": 4.0, "formation_energy_with_spin_orbit_eV_per_atom": -1.268, "band_gap_with_spin_orbit_eV": 0.0, "states_at_fermi_level_with_spin_orbit_per_eV_per_atom": null, "dimensions_of_bonding": 3, "is_polar": false, "nearest_neighbours_Å": {"Cu–O": 1.93, "Am–O": 2.3, "Cu–Cl": 3.28}, "neighbours": {"Cu": "4 O at 1.93 Å, 2 Am at 3.28 Å, 8 Cu at 3.28 Å and 2 Cl at 3.28 Å", "Am": "8 O at 2.30 Å [AmO₈ cube]", "Cl": "12 Cu at 3.28 Å", "O": "3 Cu at 1.93 Å and 1 Am at 2.30 Å"}, "lowest_mixture_of_other_formulas": [{"formula": "CuO", "space_group": "C2/c", "share_of_atoms": 0.688, "formation_energy_eV_per_atom": -0.813, "structure_is_from": "the Materials Project"}, {"formula": "AmO2", "space_group": "Fm-3m", "share_of_atoms": 0.188, "formation_energy_eV_per_atom": -3.191}, {"formula": "CuCl2", "space_group": "C2/m", "share_of_atoms": 0.094, "formation_energy_eV_per_atom": -0.75, "structure_is_from": "the Materials Project"}, {"formula": "O2", "share_of_atoms": 0.031}], "energy_above_that_mixture_meV_per_atom": -14}, "notes_on_the_results": {"notes": ["Through its 2 Cl and 4 O, Cu shares edges with 8 Cu and 2 Am, and corners with 14 Cu (Cu–Cl–Cu 90 to 180°). Through its 8 O, Am shares edges with 12 Cu.", "The formation energy is relative to Cu's fitted energy, distorted double hcp Am (antiferromagnetic in r²SCAN, unlike the real metal), Cl₂'s fitted energy and O₂'s fitted energy.", "The relaxed crystal is itself among the listed phases, one built by analogy with a form of YCu₆ClO₈.", "The magnetic order is undecided, since the lowest states are too close to rank with confidence.", "In its magnetic order, a distortion strains the crystal by up to 1.5% and shifts atoms by up to 0.05 Å, which is averaged out in the structure that is given. Before that averaging, Am has 8 O (2 at 2.23 and 6 at 2.33 Å); half of Cu has 4 O at 1.95 Å and half has 4 O at 1.91 Å.", "Occupations of the d shells' natural orbitals, out of 1 for each spin, with U = 3 eV on Cu: Cu, majority 1.00, 0.99 × 2, 0.98, 0.95 and minority 1.00, 0.99 × 2, 0.98, 0.41.", "The electrons with a U may settle in several states, and this is the lowest that a search found in this cell.", "Any gap is under 0.05 eV, as the valence and conduction bands touch or nearly do. r²SCAN puts the filled 5f levels of americium too high and the empty ones too low, which can close a gap, and then makes its magnetic order unreliable.", "With spin–orbit coupling it has no gap, as the valence and conduction bands, of both spins together, overlap by at least 0.06 eV. Without it there is none, as they overlap by at least 0.02 eV. The two overlaps come from different k-points, so a change in them needn't all be the coupling's.", "The crystal comes out as a metal with its U, which suits insulators: a U favours moments, and an order of charges or orbitals that would open a gap can be missed.", "No value is given for the states at the Fermi level or the Sommerfeld coefficient, since the states vary too steeply with energy there for an average to describe them."]}, "run_times": {"relaxation_and_ground_state": ["r²SCAN+U single point, 14 runs (16 atoms, spin-polarised): from 31 s (3×3×3 k-mesh, light settings) to 2.4 min (48 k-points) on 4 vCPUs (Intel Xeon), summing to 16 min.", "r²SCAN+U single point, 33 runs (spin-polarised, light settings): from 20 s (16 atoms, 105 k-points) to 3.0 min (32 atoms, 64 k-points) on 16 vCPUs, summing to 26 min.", "r²SCAN+U search for the lowest filling of the orbitals, 3 runs (16 atoms, 16 k-points, spin-polarised, light settings): 34 s to 7.6 min each on 4 vCPUs (Intel Xeon), summing to 13 min.", "r²SCAN+U relaxation, 26 runs (spin-polarised): from 39 s (16 atoms, 6×6×6 k-mesh, 6 steps) to 17 min (16 atoms, 192 k-points, 12 steps) on 16 vCPUs, summing to 3.2 h.", "r²SCAN+U single point with band energies, 3 runs (16 atoms, 8×8×8 k-mesh, spin-polarised): from 72 s (bands at 23 k-points) to 3.1 min (bands at 284 k-points) on 16 vCPUs, summing to 5.5 min.", "r²SCAN+U single point with density of states (16 atoms, 105 k-points, 840-point k-mesh for the density of states, spin-polarised): 91 s on 16 vCPUs (Intel Xeon).", "r²SCAN+U+SOC single point with density of states (16 atoms, 105 k-points, 840-point k-mesh for the density of states): 18 min on 16 vCPUs (Intel Xeon).", "r²SCAN+U+SOC single point with band energies (16 atoms, 105 k-points, bands at 18 k-points): 6.7 min on 16 vCPUs (Intel Xeon).", "Together these used 68 vCPU-hours."]}}